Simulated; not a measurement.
{"title": "the first reaction of F₂ near the Ge–Si back bond of (*Si)GeF₃, on Si₀.₅Ge₀.₅(100)-(2×1), with one F on each dimer atom (after 2 F₂), at site 3", "sort": "an etchant's first reaction at a bond", "process": "chemical etching, by neutral molecules or atoms in a vacuum, with no ions, light or solvent", "equation": "the surface + F₂(g) → 2 F (together on a further Si53), with the surface's Ge45–Si53 and Si53–F82 parted, and Ge45–F82 formed", "notation": "A star marks an atom that is bound to the rest of the solid, a dot a dangling bond, and (g) one molecule or atom in the gas.", "surface": "Si₀.₅Ge₀.₅(100)-(2×1), with one F on each dimer atom. It was made from the H-ended face, with F in place of each H. The surface had already been through (*Si)₂(*SiF)GeF + F₂(g) → (*Si)₂GeF₂ + *SiF₂. Then came (*Si)₂GeF₂ + F₂(g) → (*Si)GeF₃ + *SiF. Each earlier step gave the lowest such product that a search found, whatever its barrier.", "molecules": ["F₂, fluorine"], "method": {"slab": "The slab was cut from the bulk crystal, with 7 atomic layers and an H-capped back. The lowest 2 layers and their H are held. For this record DFT relaxed all but the 32 held atoms of the slab's 84 (Ge₂₈Si₂₈H₁₆F₁₂), in a periodic cell of 11.07 by 11.07 Å at 90° (1.22 nm²) that is 27.5 Å high.", "dft": "Plane-wave PAW DFT, with a cutoff of 570 eV (around which the plane waves fade out), a 2×2 mesh of k-points shifted from Γ by 0.5 and 0.5 of a step, Gaussian smearing of 0.01 eV and a dipole correction. Each gas is one molecule in a box, at the same cutoff. Structures were converged on r²SCAN+rVV10's own forces, to 0.03 eV/Å unless a doubt says otherwise, by our optimiser, in which a learned potential only chooses the next point. Each energy is then a single point with a search for lower electronic states, magnetic ones included. The values in HSE06-D3(BJ), rev-vdW-DF2, RPBE and ωB97M-V are such single points on r²SCAN+rVV10's structures, and not those methods' own minima or saddles. RPBE has no dispersion term, so can put a state that dispersion binds, as it does a large adsorbed molecule, far too high.", "search": "Paths were searched with the potential PET-MAD (PET-MAD-S 1.6, learned from r²SCAN without spin), with D3(BJ) added. From 3 choices of reacting atoms it relaxed 95 poses with the bonds half made, tried to climb from 18 of them to saddles, and drove the bonds from 10 other starts, and found 11 paths, repeats included. The choices were of these sorts: end on; side on. 4 of the lowest paths were then tried in DFT. The record gives one that runs downhill from the gas if there is one, and otherwise the lowest, preferring those without side reactions. A lower path, or another reaction altogether, may exist. Any barrier between the gas and the path's start wasn't searched for in DFT. Beside those counts, a second search from 38 new starts, with another learned potential, offered DFT no further path. Paths that begin after some other reaction were refused.", "zero_point_terms": "They are harmonic, from the vibrations of 10 atoms at and around the reacting bonds, with all the others held.", "warnings": "The optimiser's points go through the program's interface for dynamics, which can warn of a trajectory's energy whenever the search jumps to an unrelated structure. A real change of electronic state at a given structure shows against its single point, and is then listed as a doubt."}, "known_errors": ["Where 17 saddles from the same search were set against experiments, mostly for small molecules on silicon and metals, r²SCAN+rVV10's energy from the gas was off by 0.38 eV on average (70% of their mean size), and too low in 16. Against seven measured activation energies of eliminations from silanes, halodisilanes and germanes in the gas, r²SCAN+rVV10 with zero-point terms was off by 0.18 eV on average (8%), and missed our mark on the changes between like reactions (0.28 eV off, or about 100% of their mean size). On those molecules ωB97M-V (7%) and CCSD(T) (5%) met our marks. The highest step of one atom's removal didn't predict the measured activation energies of eight whole etches of Si and SiO₂, and missed our mark. Three of those, all by halogens or their atoms, had a stage for which no path to a stable product was found, and the other five were off by 0.8 eV on average (about 80%).", "In a random 44 steps with a whole barrier, a harder search from another seed moved that by a mean 0.04 eV (3%), and lowered no highest saddle by over 0.05 eV, but in two it found only a barrier 0.3 or 0.5 eV (5 or 48%) higher. Of eight with a partial or stray path, it lowered one by 1.05 eV (75% of those barriers' mean). Of 11 with no barrier, it gave a saddle in one. ", "Energies are electronic ones, extrapolated to no smearing, with no zero-point, thermal or entropy terms and no spin–orbit coupling. They hold for this slab and coverage, and the slab's size wasn't varied for this case.", "A surface that earlier steps prepared may not be in its lowest form. ", "Only this bond was searched, so the etchant may react more easily at another. "], "doubts": ["The alloy is one random arrangement, with each layer half Ge and every dimer Si–Ge, whereas Ge gathers at a real face.", "Some of these results are doubtful; see the notes after them."], "reacting_bonds": {"mechanism_searched": "A search for the cleavage of just this bond found no path from the whole etchant and surface. So this one asked only for one F–F bond's parting beside it, and the equation tells what followed.", "how_the_search_began": "end on", "bonds_to_break": ["F85–F86"], "pairs_that_the_search_drew_together": ["Si42–F85"]}, "outcome": "No barrier was found along this path. DFT followed it downhill to the reacted state. It starts 0.18 eV below the reactants apart, with the gas's nearest atom 2.6 Å from one of the surface's. That took a rough scan of the bonds' lengths out of a shallow minimum, which rose by no more than 0.01 eV.", "values": [{"quantity": "barrier from the path's start to its end", "definition": "No saddle was found, in r²SCAN+rVV10. The other methods didn't test that.", "eV": {"r²SCAN+rVV10": 0.0}}, {"quantity": "adsorption energy", "definition": "The energy of the path's start less that of the reactants apart. It's negative where the gas binds, before it reacts. Only places near the reacting sites were searched.", "eV": {"r²SCAN+rVV10": -0.18, "HSE06-D3(BJ)": -0.05, "rev-vdW-DF2": -0.1, "RPBE": 0.16, "ωB97M-V": -0.13}, "agreement": "The slab's 4 methods with dispersion agree on the sign, and span 0.13 eV, or 72% of r²SCAN+rVV10's value. RPBE, without dispersion, has the opposite sign to r²SCAN+rVV10.", "zero_point_term_to_add_eV": {"r²SCAN+rVV10": 0.02}}, {"quantity": "reaction energy", "definition": "The energy of the path's end less that of the reactants apart. It's negative where the step releases energy. The product is the minimum in which this path ends, and may not be the lowest.", "eV": {"r²SCAN+rVV10": -6.96, "HSE06-D3(BJ)": -6.62, "rev-vdW-DF2": -6.51, "RPBE": -5.84, "ωB97M-V": -7.0}, "agreement": "The slab's 4 methods with dispersion agree on the sign, and span 0.49 eV, or 7% of r²SCAN+rVV10's value. RPBE, without dispersion, has the same sign as r²SCAN+rVV10.", "zero_point_term_to_add_eV": {"r²SCAN+rVV10": 0.06}}], "states": {"about": "All of these are r²SCAN+rVV10's, unless a key names another method. An atom's number is its place in the cell, and a bonded neighbour is any atom within about 1.3 times the sum of the covalent radii, which at a saddle can be a mere contact. Energies count from the surface before the step, with any arriving gas far away. Bader's charges are left out where their basins were doubtful, and on a slab with covalent bonds between like atoms, where their signs can mislead. Löwdin's are on another scale, and are too positive by the electrons that their orbitals miss, as their mean shows. A slab's gap and edges are those of the whole thin slab at its k-points, surface states and underside included, so they aren't the material's own. Those points omit Γ, so they can overstate even the slab's gap, and serve only to compare states. Where a molecule has no bound empty level, its LUMO is a state of its box. The dipole is the whole cell's, and is positive where its positive end is on top.", "in_order": [{"state": "the surface before the step", "is": "a minimum", "bonded_neighbours_Å": {"Si42": "Si49 2.35, Si34 2.37, Si37 2.37, Ge50 2.38"}, "loewdin_charges_e": {"Si42": -0.05, "mean of all atoms": 0.04}, "gap_eV": {"r²SCAN+rVV10": 1.54, "HSE06-D3(BJ)": 1.96}, "band_edges_from_the_vacuum_eV": {"r²SCAN+rVV10": {"highest_filled": -7.15, "lowest_empty": -5.61}, "HSE06-D3(BJ)": {"highest_filled": -7.51, "lowest_empty": -5.55}}, "dipole_e_Å": -1.47}, {"state": "the arriving gas", "is": "a molecule of F₂", "lengths_Å": {"F85–F86": 1.4}, "bonded_neighbours_Å": {"F85": "F86 1.40", "F86": "F85 1.40"}, "loewdin_charges_e": {"F85": 0.02, "F86": 0.02, "mean of all atoms": 0.02}, "homo_lumo_gap_eV": {"r²SCAN+rVV10": 4.73, "HSE06-D3(BJ)": 7.19}}, {"state": "the path's start", "is": "a minimum", "energy_eV": -0.18, "lengths_Å": {"F85–F86": 1.4, "Si42–F85": 5.03}, "bonded_neighbours_Å": {"Si42": "Si49 2.35, Si34 2.37, Si37 2.37, Ge50 2.38", "F85": "F86 1.40", "F86": "F85 1.40"}, "loewdin_charges_e": {"Si42": -0.05, "F85": 0.02, "F86": 0.02, "mean of all atoms": 0.04}, "gap_eV": {"r²SCAN+rVV10": 1.35, "HSE06-D3(BJ)": 1.96}, "dipole_e_Å": -1.45}, {"state": "the path's end", "is": "a minimum", "energy_eV": -6.96, "lengths_Å": {"F85–F86": 2.53, "Si42–F85": 5.05}, "bonded_neighbours_Å": {"Si42": "Si49 2.36, Si34 2.37, Si37 2.37, Ge50 2.38", "F85": "Si53 1.59", "F86": "Si53 1.56"}, "loewdin_charges_e": {"Si42": -0.04, "F85": -0.47, "F86": -0.44, "mean of all atoms": 0.04}, "gap_eV": {"r²SCAN+rVV10": 1.64, "HSE06-D3(BJ)": 2.05}, "dipole_e_Å": -1.55, "other_bonds_since_the_reactants": "Ge45–F82, Si53–F85 and Si53–F86 formed, and Ge45–Si53 and Si53–F82 parted"}]}, "structures": {"about": "Positions in Å of the reacting groups and the atoms that hold them, with the vacuum along +z. The minima and saddles are r²SCAN+rVV10's. The slab is periodic in its plane, so two bonded atoms may be printed a cell apart.", "the path's start": "Si34 5.45 8.28 12.57; Si37 8.34 5.62 12.45; Si42 6.79 6.78 13.82; Si49 5.96 4.98 15.09; Ge50 7.05 8.15 15.75; Si53 11.09 5.45 15.22; F85 3.21 5.84 17.23; F86 1.95 6.08 17.79", "the path's end": "Si34 5.47 8.29 12.58; Si37 8.26 5.61 12.38; Si42 6.78 6.78 13.83; Si49 5.93 5.00 15.13; Ge50 7.08 8.16 15.74; Si53 12.14 5.57 15.85; F85 2.58 5.55 16.36; F86 0.20 6.07 17.05"}, "notes_on_the_results": {"doubts": ["By the path's end, Ge45–Si53 and Si53–F82 parted too. The search didn't ask for that, and the energies include it."]}, "run_times": ["r²SCAN+rVV10 relaxation, with the learned potential PET-MAD choosing the steps, 18 runs (80 to 86 atoms): 42 to 485 s each on 16 vCPUs (AMD EPYC, Intel Xeon).", "r²SCAN+rVV10 single point, with a search for lower electronic states, 20 runs (80 to 86 atoms): 64 to 897 s each on 16 vCPUs (AMD EPYC, Intel Xeon, Intel Xeon 6975P-C).", "search for the lowest product with the learned potential PET-MAD and D3(BJ), 3 runs (82 to 86 atoms): 111 to 259 s each on 16 vCPUs (AMD EPYC, Intel Xeon).", "r²SCAN+rVV10 relaxation of a molecule in the DFT code, with the learned potential PET-MAD choosing the steps, 3 runs (2 to 5 atoms): 16 to 26 s each on 8 vCPUs (AMD EPYC).", "r²SCAN+rVV10 single point of a molecule in the DFT code, with a search for lower electronic states, 3 runs (2 to 5 atoms): 15 to 18 s each on 8 vCPUs (AMD EPYC).", "relaxations with the learned potential PET-MAD and D3(BJ) (84 atoms): 215 s on 8 vCPUs (AMD EPYC).", "search for the step's paths with the learned potential PET-MAD and D3(BJ), 2 runs (86 atoms): 1,676 to 3,550 s each on 16 vCPUs (AMD EPYC).", "starts for a second search with the learned potential PET-MAD and D3(BJ), 2 runs (86 atoms): 222 to 329 s each on 8 vCPUs (AMD EPYC).", "searches for saddles and their ends with a learned potential, and not DFT, 2 runs (86 atoms): 142 to 222 s each on one shared H100.", "r²SCAN+rVV10 search for saddles and their ends in the DFT code, with the learned potential PET-MAD choosing the steps, 2 runs (86 atoms): 3,490 to 5,483 s each on 16 vCPUs (AMD EPYC, Intel Xeon).", "first guesses at the step's saddles with the learned potential PET-MAD and D3(BJ) (86 atoms): 214 s on 16 vCPUs (Intel Xeon).", "relaxations with a learned potential, and not DFT (81 atoms): 15 s on one shared H100.", "checks of the proposed structures with the learned potential PET-MAD and D3(BJ) (86 atoms): 36 s on 8 vCPUs (AMD EPYC).", "rev-vdW-DF2 single point of a molecule in the DFT code, with a search for lower electronic states, 2 runs (2 to 5 atoms): 8 to 19 s each on 8 vCPUs (AMD EPYC, Intel Xeon).", "RPBE single point of a molecule in the DFT code, with a search for lower electronic states, 2 runs (2 to 5 atoms): 5 to 11 s each on 8 vCPUs (AMD EPYC).", "HSE06-D3(BJ) single point of a molecule in the DFT code, with a search for lower electronic states, 2 runs (2 to 5 atoms): 14 to 15 s each on 8 vCPUs (AMD EPYC).", "ωB97M-V single point of a molecule in the DFT code, with a search for lower electronic states, 2 runs (2 to 5 atoms): 33 to 44 s each on 8 vCPUs (AMD EPYC).", "rev-vdW-DF2 single point, with a search for lower electronic states, 4 runs (81 to 86 atoms): 55 to 258 s each on 16 vCPUs (AMD EPYC, Intel Xeon).", "RPBE single point, with a search for lower electronic states, 4 runs (81 to 86 atoms): 48 to 555 s each on 16 vCPUs (AMD EPYC, Intel Xeon).", "HSE06-D3(BJ) single point, with a search for lower electronic states, 3 runs (81 to 86 atoms): 497 to 3,339 s each on 16 vCPUs (AMD EPYC, Intel Xeon).", "ωB97M-V single point, with a search for lower electronic states, 3 runs (81 to 86 atoms): 2,885 to 6,620 s each on 16 vCPUs (AMD EPYC, Intel Xeon).", "r²SCAN+rVV10 force constants by finite differences in the DFT code, 7 runs (81 to 86 atoms): 1,131 to 2,141 s each on 16 vCPUs (AMD EPYC 9755, Intel Xeon 6975P-C, Intel Xeon Platinum 8488C).", "r²SCAN+rVV10 force constants by finite differences in the DFT code, 2 runs (2 to 5 atoms): 20 to 125 s each on 8 vCPUs (AMD EPYC, Intel Xeon).", "rev-vdW-DF2 single points on 2 structures in the DFT code, with a search for lower electronic states (86 atoms): 187 s on 16 vCPUs (AMD EPYC).", "RPBE single points on 2 structures in the DFT code, with a search for lower electronic states (86 atoms): 304 s on 16 vCPUs (AMD EPYC 9755).", "HSE06-D3(BJ) single points on 2 structures in the DFT code, with a search for lower electronic states (86 atoms): 1,392 s on 16 vCPUs (AMD EPYC).", "ωB97M-V single points on 2 structures in the DFT code, with a search for lower electronic states (86 atoms): 5,501 s on 16 vCPUs (AMD EPYC).", "search for open lines to the bond with the learned potential PET-MAD and D3(BJ) (86 atoms): 805 s on 16 vCPUs (AMD EPYC).", "r²SCAN+rVV10 search for a direct attack in the DFT code, with the learned potential PET-MAD choosing the steps (86 atoms): 3,083 s on 16 vCPUs (Intel Xeon).", "HSE06-D3(BJ) single point, with a search for lower electronic states (86 atoms): 24 s on one H100.", "ωB97M-V single point, with a search for lower electronic states (86 atoms): 62 s on one H100."]}